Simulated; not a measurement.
{"formula": "Cs3LaPu2Te6", "space_group": "C2/m", "property": "magnetic ground state among collinear orders", "method": {"name": "r²SCAN+rVV10", "program": "dft", "known_error": "On compounds of Ce, Yb and the actinides in our tests, it told rightly whether a magnet has a net moment or is an antiferromagnet in 29 of 41, and gave moments to 30 of 43 that have no magnetic order."}, "notes": ["The moments are spins alone, and a site's is that within a sphere whose radius is about 0.4 of its atom's shortest bond.", "A label such as Te1 counts that element's sites, in the structure's order.", "The values with spin–orbit coupling rest on a further run, with no atom moved and the spins started along c. All the others leave it out. A small change in an actinide's spin doesn't show that the coupling matters little.", "A partly filled 5f shell has several states in r²SCAN, and a calculation can end in one that is up to 0.1 eV per atom above the lowest, with another gap and another ranking of the magnetic orders.", "The moments on plutonium are the spins alone, without the orbital moment, which opposes the spin and is usually as large or larger. The real moments on plutonium, and their order, may be quite different, or they may vanish. With five 5f electrons plutonium's real moment is about 1 μB at most, and with six it is zero, so a larger spin here doesn't mean a larger real moment.", "With moments on an open 5f shell, the gap in r²SCAN+rVV10 was typically one to two thirds of HSE06's in our tests, both without spin–orbit coupling, which may narrow them.", "With spin–orbit coupling a gap in r²SCAN+rVV10 is usually too narrow, so it needn't be nearer the real one than the gap without."], "caution": "Some of these results are doubtful; see the notes after them.", "values": {"magnetic_order": "antiferromagnetic", "kind_of_order_is_decided_in_this_method": true, "net_moment_μB_per_formula_unit": 0.0, "site_moments_μB": {"Pu": [4.98, -4.98], "Te1": [0.05, -0.05]}, "with_spin_orbit": {"sizes_of_spin_moments_μB": {"Pu": 4.8}}, "without_it_on_the_same_k_points": {"sizes_of_spin_moments_μB": {"Pu": 4.98}}, "list_of_orders": [{"order": "the ground state's order (spins opposed in all of the Pu–Pu pairs at 4.64 Å, none at 4.71 Å and half at 9.21 Å)", "energy_meV_per_magnetic_atom": -2.7}, {"order": "spins opposed in none of the Pu–Pu pairs at 4.64 Å, all at 4.71 Å and all at 9.21 Å", "energy_meV_per_magnetic_atom": -1.4}, {"order": "spins opposed in none of the Pu–Pu pairs at 4.64 Å, all at 4.71 Å and none at 9.21 Å", "energy_meV_per_magnetic_atom": -1.3}, {"order": "spins opposed in none of the Pu–Pu pairs at 4.64 Å, none at 4.71 Å and all at 9.21 Å", "energy_meV_per_magnetic_atom": -0.5}, {"order": "parallel spins", "energy_meV_per_magnetic_atom": 0}]}, "structure": {"cell": {"a": 8.077, "b": 13.983, "c": 9.222, "beta": 106.92}, "sites": [["Cs", "2a", 0, 0, 0], ["Cs", "4g", 0, 0.3355, 0], ["La", "2d", 0, 0.5, 0.5], ["Pu", "4h", 0, 0.1668, 0.5], ["Te", "4i", 0.2252, 0, 0.6941], ["Te", "8j", 0.235, 0.3302, 0.6953]], "relaxed_in": "r²SCAN+rVV10", "starting_structure": "a calculated one from the Alexandria database"}, "ground_state": {"method": "r²SCAN+rVV10", "program": "dft", "energy_above_hull_meV_per_atom": 0}, "notes_on_the_results": {"notes": ["By their coarse meshes of k-points, the list's energies can be several meV off.", "Spins are opposed in 2/3 of the Pu–Pu pairs at 4.66 Å.", "This is the lowest state found from 11 collinear starts. The list's distances and energies, per Pu, are from rougher runs with fewer k-points, on the structure relaxed from parallel spins. With the two compared states relaxed and with the full k-points, this state lies 4.4 meV per Pu below parallel spins. The list leaves out further states, from +2.7 up.", "The ground state's band edges weren't searched for again with spin–orbit coupling, so its gap with that may be too wide."]}}